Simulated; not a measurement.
{"formula": "Sr2AuZn3Ge4", "space_group": "P-4m2", "property": "Mössbauer parameters", "of": {"nucleus": "197Au"}, "method": {"name": "r²SCAN", "program": "dft", "known_error": "Those of linear gold(I) were 11 to 38% too small, and those of square-planar gold(III) up to 1.9 mm/s off, most of all where the measured one is near zero."}, "notes": ["Spin–orbit coupling is left out, which can move the gradients at and beside Au. In our tests it moved some heavy elements' by next to nothing, and Bi's in Bi₂Se₃ by over half."], "values": {"sites": {"Au": {"isomer_shift_mm_per_s": null, "quadrupole_splitting_mm_per_s": -0.75, "Vzz_1e21_V_per_m2": -7.03, "asymmetry": 0, "Vzz_axis": "along c"}}}, "structure": {"cell": {"a": 4.389, "c": 10.64}, "sites": [["Sr", "2g", 0, 0.5, 0.2492], ["Au", "1a", 0, 0, 0], ["Zn", "1b", 0.5, 0.5, 0], ["Zn", "2g", 0, 0.5, 0.6314], ["Ge", "1c", 0.5, 0.5, 0.5], ["Ge", "1d", 0, 0, 0.5], ["Ge", "2g", 0, 0.5, 0.8646]], "relaxed_in": "r²SCAN", "starting_structure": "a calculated one from the Alexandria database"}, "ground_state": {"method": "r²SCAN", "program": "dft", "energy_above_hull_meV_per_atom": 33, "magnetic_order": "none"}, "notes_on_the_results": {"notes": ["The parameters are for atoms at rest. Velocities are for the γ ray of 77.3 keV. The splitting has the sign of eQVzz, for the ground level's tabulated quadrupole moment Q of +547 mb (Stone, IAEA, INDC(NDS)-0833, 2021).", "At Au the isomer shift comes out as +2.14 mm/s.", "By Löwdin's projections in the DFT code, Au's d orbitals hold 9.62 electrons, and dxy + dx²−y² − (dxz + dyz)/2 − dz² is +0.04, with z along the axis of Vzz. These counts move charge from anions to cations, so they compare only between sites with like neighbours, and to about 0.03 electron. A positive imbalance makes Vzz more positive, but uneven p orbitals, which aren't counted, often outweigh it.", "The isomer shift is against a source in Pt, from the density at the nucleus by a straight line that is fitted to the measured shifts of 12 sites. It misses those by nearly a fifth of their range, so the shift isn't given as a value."]}, "run_times": {"this_property": ["r²SCAN single point with electric field gradients (10 atoms, 1,960 k-points): 2.0 min on 4 vCPUs (Intel Xeon).", "r²SCAN single point with electric field gradients on a coarser k-mesh as a check (10 atoms, 968 k-points): 44 s on 4 vCPUs (Intel Xeon).", "r²SCAN single point (10 atoms, 432 k-points): 30 s on 4 vCPUs (AMD EPYC).", "Together these used 13 vCPU-minutes."]}}